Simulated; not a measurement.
{"formula": "CaSnO3", "space_group": "R-3c", "property": "orbital make-up of the electronic states", "method": {"name": "r²SCAN, with Löwdin's projections of the states", "program": "our DFT code", "known_error": "In our tests on 61 crystals, our DFT code and VASP agreed within 0.05 eV on a centre and 1 point on a share nine times in ten, but another choice of orbitals often changes a share by 10 to 60% of itself, and typically moves a centre by 0.1 eV, or by 0.3 for an early metal's d and 0.7 for a metal's p."}, "notes": ["Our DFT code projects the states on free atoms' orbitals, made orthogonal by Löwdin's method, and our own script averages over energy, so counts and shares are approximate.", "A shell's centre is the mean energy of the middle 80% of its filled states, over all its element's atoms, and its marks are the means around their 10% and 90% points. Its count includes its share of the bonds, so a formally empty shell has one too.", "What a shell has below the lowest energy that is counted, as in the 2s bands of N, O and F, is left out, so its count can be short.", "Energies are from the valence-band top, and states are counted down to −12 eV, or −17 for Sn 5s. A shell may have gaps between its marks, so its centre is a mean and needn't be a level. Weight in a distant band can pull a mark far out, and the centre too.", "The shares of the highest filled and the lowest empty state are means over any states that are degenerate with them. Those within 0.3 eV can differ, since a flatter band nearby can outweigh that state.", "The rest of the states lies in shells that aren't named, such as most elements' outer s, or in no orbital, as between the atoms. At the lowest empty state it is so large that the named shells are a poor description. Most metals' empty p shells aren't projected on, so their neighbours' counts and shares take in part of that weight.", "The empty d shell of Ca is projected on for the shares, and not for the counts.", "The d shell of Ca is wide enough to take in part of the neighbours' states, so its weight in the filled states can be too high.", "These states are calculated without spin–orbit coupling, which would split Sn 5p.", "The remaining notes are on the crystal's structure and ground state.", "The gap in r²SCAN is typically 20 to 30% too narrow, by our tests."], "structure": {"cell": {"a": 5.639, "c": 13.65}, "sites": [["Ca", "6a", 0, 0, 0.25], ["Sn", "6b", 0, 0, 0], ["O", "18e", 0.4081, 0, 0.25]], "relaxed_in": "r²SCAN", "starting_structure": "a calculated one from the Open Quantum Materials Database"}, "values": {"filled_shells": {"Sn 5s": {"electrons_per_atom": 0.6, "centre_eV": -6.35, "lower_mark_eV": -10.2, "upper_mark_eV": -3.9}, "Sn 5p": {"electrons_per_atom": 0.9, "centre_eV": -3.52, "lower_mark_eV": -5.3, "upper_mark_eV": -1.9}, "O 2p": {"electrons_per_atom": 5.2, "centre_eV": -1.63, "lower_mark_eV": -4.6, "upper_mark_eV": -0.4}}, "shares_within_0.3_eV_of_the_valence_band_top_percent": {"O 2p": 96, "Ca 3d": 2, "the rest": 2}, "shares_within_0.3_eV_of_the_conduction_band_bottom_percent": {"Sn 5s": 41, "O 2p": 20, "Ca 3d": 1, "Sn 5p": 1, "the rest": 38}, "shares_of_the_highest_filled_state_percent": {"O 2p": 97, "Ca 3d": 2, "the rest": 2}, "shares_of_the_lowest_empty_state_percent": {"Sn 5s": 40, "O 2p": 19, "the rest": 41}}, "ground_state": {"method": "r²SCAN", "program": "our DFT code", "energy_above_hull_meV_per_atom": 35, "magnetic_order": "none"}, "notes_on_the_results": {"notes": ["The remaining notes are on the crystal's structure and ground state.", "The crystal lies 35 meV per atom above another structure of this formula, a measured one (COD 9015404) in space group Pnma."]}, "run_times": {"this_property": ["Our DFT code, r²SCAN single point with density of states, 2 runs (10 atoms, 6×6×6 k-mesh, 12×12×12 k-mesh for the density of states): 9 to 11 s each on 16 vCPUs (AMD EPYC).", "Of these, the runs added for the analysis of the shells (methods run: r²SCAN) used 2.4 vCPU-minutes.", "Of these, the runs added for the analysis of the band edges (methods run: r²SCAN) used 2.9 vCPU-minutes.", "A calculation may also rest on runs that weren't added for it."]}}